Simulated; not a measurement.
{"formula": "KCeAgS3", "space_group": "Cmcm", "property": "electric field gradients and quadrupole couplings", "method": {"name": "r²SCAN+rVV10", "program": "dft", "known_error": "In our tests on 74 crystals, 83 quadrupole couplings of various elements lay typically 10% from the measured ones, and within 25% four times in five, though small ones can be far off."}, "notes": ["The gradients are for atoms at rest. Vzz is the tensor's principal value of largest size. A coupling is the size of eQVzz/h, for the isotope's tabulated quadrupole moment Q (Stone, IAEA, INDC(NDS)-0833, 2021). A site's number counts its element's sites in the structure's order.", "Spin–orbit coupling is left out, which can move the gradients at and beside Ce. In our tests it moved some heavy elements' by next to nothing, and Bi's in Bi₂Se₃ by over half.", "The remaining notes are on the crystal's structure and ground state.", "r²SCAN leaves the 4f electron of trivalent Ce at the Fermi level, which can make an insulator a metal. A partly filled 4f shell has several states in r²SCAN, and a calculation can end in one that is up to 0.1 eV per atom above the lowest.", "r²SCAN+rVV10 puts Cu's and Ag's filled d levels too high, so such a compound's gap is typically 0.6 to 1.1 eV too narrow, and can close."], "caution": "Some of these results are doubtful; see the notes after them.", "structure": {"cell": {"a": 4.123, "b": 13.677, "c": 10.521}, "sites": [["K", "4c", 0, 0.2584, 0.25], ["Ag", "4c", 0, 0.543, 0.25], ["Ce", "4a", 0, 0, 0], ["S", "4c", 0, 0.9342, 0.25], ["S", "8f", 0, 0.3708, 0.5439]], "relaxed_in": "r²SCAN+rVV10", "starting_structure": "a guess, made by putting other elements into another crystal's structure, and relaxing or resizing it with learned potentials"}, "values": {"sites": {"K": {"Vzz_1e21_V_per_m2": 0.29, "asymmetry": 0.35, "Vzz_axis": "along a", "isotope": "39K", "quadrupole_coupling_size_MHz": 0.417, "highest_NQR_line_MHz": 0.213}, "Ag": {"Vzz_1e21_V_per_m2": -3.86, "asymmetry": 0.23}, "Ce": {"Vzz_1e21_V_per_m2": -7.66, "asymmetry": 0.99}, "S1": {"Vzz_1e21_V_per_m2": 3.49, "asymmetry": 1.0, "isotope": "33S", "quadrupole_coupling_size_MHz": 5.85, "highest_NQR_line_MHz": 3.38}, "S2": {"Vzz_1e21_V_per_m2": 5.05, "asymmetry": 0.0, "isotope": "33S", "quadrupole_coupling_size_MHz": 8.47, "highest_NQR_line_MHz": 4.23}}}, "ground_state": {"method": "r²SCAN+rVV10", "program": "dft", "energy_above_hull_meV_per_atom": 0, "magnetic_order": "none"}, "notes_on_the_results": {"notes": ["Where the asymmetry is near 1, Vzz's sign and axis say little.", "The remaining notes are on the crystal's structure and ground state.", "Its Ce comes out tetravalent, with no moment, which is doubtful in a compound without N, O, F or Cl: in our tests Ce was trivalent in all 30 such compounds that had a gap and a measured structure, though most of their formulas ask for that. So the real crystal, if it exists, may have moments on Ce, and then a narrower gap or none, whatever the method's usual error."]}, "run_times": {"this_property": ["r²SCAN+rVV10 single point with electric field gradients (12 atoms, 144 k-points): 85 s on 4 vCPUs (Intel Xeon)."]}}